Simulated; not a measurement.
{"formula": "PuPb2", "space_group": "I4_1/amd", "property": "Bader charges", "method": {"name": "r²SCAN, with Bader's analysis of the density", "program": "our DFT code", "known_error": "In our tests on over 100 crystals, our DFT code's and VASP's mean charges of an element differed by 0.01 e in the median, and by about 0.3 e at most, in perchlorates, where our DFT code's match a calculation with all the electrons."}, "notes": ["Sites are numbered by element in the order of the structure's list, and are given only where an element's atoms differ by 0.05 e or more.", "A range is over the atoms of one site, which the magnetic order or its distortion makes unlike.", "A Bader charge is not an oxidation state: in a salt it's usually smaller, and in an alloy it also counts how the atoms share the space.", "Our own script averages the atoms' charges, and gives any maximum of the density on a bond between two like atoms of a non-metal or metalloid to those atoms.", "Electrons between the atoms, as in an electride, count as an atom's unless the density has a maximum there.", "The values leave out spin–orbit coupling.", "The remaining notes are on the crystal's structure and ground state.", "A partly filled 5f shell has several states in r²SCAN, and a calculation can end in one that is up to 0.1 eV per atom above the lowest, with another gap and another ranking of the magnetic orders. In our tests, r²SCAN's volumes for metals with moments on plutonium ran from 6% too small to 10% too large.", "The ground state's moments on plutonium are the spins alone, without the orbital moments that spin–orbit coupling brings. The real moments on plutonium, and their order, may be quite different, and in many such metals they vanish.", "DFT can miss strong correlation in the 5f bands of plutonium, so the real states at the Fermi level may be quite different.", "r²SCAN can give a metal moments that are too large, or that the real one lacks, and can choose the wrong order."], "caution": "The crystal's structure or ground state is in some doubt; see the notes after the results.", "structure": {"origin_choice": 2, "cell": {"a": 4.754, "c": 30.72}, "sites": [["Pu", "8e", 0, 0.25, 0.2987], ["Pb", "8e", 0, 0.25, 0.1235], ["Pb", "8e", 0, 0.25, 0.7879]], "relaxed_in": "r²SCAN", "starting_structure": "a calculated one from the Materials Project"}, "values": {"mean_charges_e": {"Pu": 1.11, "Pb": -0.56}, "charges_of_unlike_sites_e": {"Pb1": {"from": -0.43, "to": -0.37}, "Pb2": -0.71}, "mean_basin_volumes_Å3": {"Pu": 24.7, "Pb": 31.0}}, "ground_state": {"method": "r²SCAN", "program": "our DFT code", "energy_above_hull_meV_per_atom": 19, "magnetic_order": "antiferromagnetic"}, "notes_on_the_results": {"notes": ["The remaining notes are on the crystal's structure and ground state.", "In its magnetic order, a distortion strains the crystal by up to 0.8% and shifts atoms by up to 0.03 Å, which is averaged out in the structure that is given."]}, "run_times": {"this_property": ["Our DFT code, r²SCAN single point with Bader charges, with its SCF unconverged (24 atoms, 144 k-points, spin-polarised): 6.1 min on 16 vCPUs (AMD EPYC).", "Our DFT code, r²SCAN single point with Bader charges (24 atoms, 144 k-points, spin-polarised): 22 min on 32 vCPUs (AMD EPYC).", "Together these used 13 vCPU-hours."]}}